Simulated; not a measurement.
{"formula": "GeV2O6", "space_group": "P-1", "property": "band gap", "method": {"name": "HSE06, without phonons or spin–orbit coupling", "program": "dft", "known_error": "In our tests on seven magnetic oxides of Ti or V, HSE06's gap was 0.9 to 2.2 eV wider than the measured one."}, "notes": ["The least direct gap is taken within one spin.", "HSE06's band edges were sought on its k-mesh, at points where the ground state's bands lie at or near their edges, and where its own levels pointed to a narrower gap. So a place that symmetry doesn't fix is usually taken from those bands, and is only rough.", "HSE06 can hold up moments and open a false gap in a compound that is really a metal, as many with one d electron or a mixed valence are.", "Coordinates of k are in the reciprocal axes of the conventional cell.", "The remaining notes are on the crystal's structure and ground state.", "r²SCAN+U can choose the wrong magnetic order, or give one to a crystal that really has none.", "A U can give moments to a compound with one d electron that really has none, as it does the metal SrVO₃, and VO₂, whose ions really pair."], "caution": "The crystal's structure or ground state is in some doubt; see the notes after the results.", "values": {"band_gap_eV": 1.91, "gap_type": "indirect", "valence_top_at": "near k = (0.37, 0.11, 0.13)", "conduction_bottom_at": "Γ", "least_direct_gap_eV": 2.38, "least_direct_gap_at": "Γ", "sizes_of_the_largest_moments_within_atomic_spheres_μB": {"V": 0.79}}, "structure": {"cell": {"a": 2.872, "b": 4.644, "c": 7.082, "alpha": 87, "beta": 80.5, "gamma": 88.59}, "sites": [["Ge", "1a", 0, 0, 0], ["V", "2i", 0.327, 0.4679, 0.3147], ["O", "2i", 0.0678, 0.3112, 0.8108], ["O", "2i", 0.2268, 0.7052, 0.5499], ["O", "2i", 0.4414, 0.1736, 0.1258]], "relaxed_in": "r²SCAN+U (U = 1 eV on V)", "starting_structure": "a calculated one from the Alexandria database"}, "ground_state": {"method": "r²SCAN+U", "program": "dft", "energy_above_hull_meV_per_atom": 58, "band_gap_eV": 0.45, "magnetic_order": "ferromagnetic", "kind_of_order_is_decided_in_this_method": false}, "notes_on_the_results": {"notes": ["Both edges belong to the majority spin.", "The remaining notes are on the crystal's structure and ground state.", "The magnetic order is undecided, since the lowest states are too close to rank with confidence.", "The gap depends on the order: in r²SCAN+U and on the same k-points, another state, with opposed spins and no net moment, has a gap that is 0.18 eV wider."]}, "run_times": {"this_property": ["HSE06 single point with band energies (9 atoms, 84 k-points, bands at 4 k-points, spin-polarised): 1.8 min on 16 vCPUs (AMD EPYC)."]}}